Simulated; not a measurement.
{"formula": "PdCrPaO6", "space_group": "P-31c", "property": "Bader charges", "method": {"name": "r²SCAN, with Bader's analysis of the density", "program": "our DFT code", "known_error": "In our tests on over 100 crystals, our DFT code's and VASP's mean charges of an element differed by 0.01 e in the median, and by about 0.3 e at most, in perchlorates, where our DFT code's match a calculation with all the electrons."}, "notes": ["A Bader charge is not an oxidation state: in a salt it's usually smaller, and in an alloy it also counts how the atoms share the space.", "Our own script averages the atoms' charges, and gives any maximum of the density on a bond between two like atoms of a non-metal or metalloid to those atoms.", "The values leave out spin–orbit coupling.", "The remaining notes are on the crystal's structure and ground state.", "Few compounds of Pa have been made, so a missing competing phase is likelier than usual.", "r²SCAN can choose the wrong magnetic order, or give one to a crystal that really has none."], "caution": "The crystal's structure or ground state is in some doubt; see the notes after the results.", "values": {"mean_charges_e": {"Pd": 1.38, "Cr": 1.95, "Pa": 2.95, "O": -1.05}, "mean_basin_volumes_Å3": {"Pd": 11.2, "Cr": 7.8, "Pa": 15.2, "O": 11.6}}, "structure": {"cell": {"a": 5.234, "c": 8.774}, "sites": [["Pd", "2c", "1/3", "2/3", 0.25], ["Cr", "2b", 0, 0, 0], ["Pa", "2d", "2/3", "1/3", 0.25], ["O", "12i", 0.0196, 0.3313, 0.1217]], "relaxed_in": "r²SCAN", "starting_structure": "a calculated one from the Alexandria database"}, "ground_state": {"method": "r²SCAN", "program": "our DFT code", "energy_above_hull_meV_per_atom": 189, "magnetic_order": "antiferromagnetic"}, "notes_on_the_results": {"notes": ["The remaining notes are on the crystal's structure and ground state.", "A non-collinear magnetic order, of which none was calculated, is likely to be lower.", "Without a U, the gap in r²SCAN of a compound with moments on an open d shell can be several times too narrow."]}, "run_times": {"this_property": ["Our DFT code, r²SCAN single point with Bader charges (36 atoms, 96 k-points, spin-polarised): 76 s on 16 vCPUs (Intel Xeon)."]}}